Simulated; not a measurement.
{"material": "amorphous Si₄₁H₃₈N₂₁ at 2.170 g/cm³", "nominal_atomic_percent": {"H": 38.0, "N": 21.0, "Si": 41.0}, "how_its_cells_were_made": "Learned potentials (NEPs) cooled 6 melts of about 137 atoms (starting temperature 2900 to 3500 K) at 6.3 to 7.7 K/ps, at the stated density. Of several coolings of each, the amorphous one of lowest energy was annealed by the learned potential PET-MAD. The amorphous ones were 4 from NEP89 and 2 from the NEP fitted to PBEsol. VASP, in r²SCAN+rVV10 without spin, then relaxed each glass's atoms at 0 K. Springs hindered gas molecules from forming while it was hot. The density is an input. So fast a quench leaves far more dangling bonds than a real film has, and the composition may really crystallise or unmix.", "cell": "Number 2 of 6. One cell's values scatter about the glass's.", "atoms_in_the_cell": {"H": 51, "N": 29, "Si": 55}, "structure": {"method": "A learned potential's quench, last relaxed in r²SCAN+rVV10 by our DFT code.", "cubic_cell_side_angstrom": 11.528, "positions_angstrom": {"H": [[7.88, 0.77, 7.68], [0.65, 9.3, 0.75], [6.79, 3.13, 4.97], [10.54, 5.05, 4.39], [5.97, 9.59, 10.79], [9.78, 6.21, 3.45], [5.21, 8.54, 8.26], [5.1, 6.9, 6.84], [6.87, 5.55, 7.51], [4.1, 8.41, 0.28], [3.32, 1.15, 10.43], [6.33, 0.3, 3.72], [4.17, 6.93, 2.16], [10.21, 1.39, 8.99], [1.41, 3.93, 7.5], [2.0, 10.46, 8.85], [1.51, 6.27, 4.43], [4.44, 10.48, 9.13], [0.25, 2.44, 7.45], [6.04, 3.61, 8.39], [5.09, 5.39, 3.38], [1.05, 4.52, 1.0], [10.32, 3.87, 2.43], [3.29, 10.57, 6.86], [3.9, 6.78, 4.55], [10.1, 10.43, 0.86], [0.12, 3.7, 9.81], [5.44, 3.89, 0.37], [10.44, 5.38, 1.73], [3.11, 8.44, 8.13], [1.43, 6.67, 2.13], [3.34, 3.86, 7.66], [2.28, 1.78, 8.24], [11.12, 8.37, 1.68], [8.81, 4.17, 4.01], [6.73, 2.41, 1.76], [7.29, 4.7, 1.49], [5.86, 11.24, 1.5], [2.47, 8.71, 10.44], [8.22, 1.24, 4.89], [1.67, 0.72, 6.24], [4.97, 4.64, 6.66], [2.72, 10.31, 1.05], [7.95, 2.26, 8.61], [4.67, 8.72, 5.97], [6.75, 4.73, 9.93], [9.7, 11.1, 3.78], [8.55, 2.34, 2.82], [9.83, 4.68, 11.01], [7.91, 0.49, 2.52], [4.01, 10.73, 11.48]], "N": [[7.1, 8.19, 6.52], [10.16, 8.01, 1.72], [2.31, 8.62, 5.32], [4.06, 10.68, 4.3], [8.59, 6.44, 0.12], [11.37, 5.72, 6.82], [2.92, 6.07, 0.03], [8.61, 10.48, 6.04], [0.5, 8.31, 8.77], [0.21, 10.02, 6.42], [10.66, 1.08, 5.68], [7.45, 9.92, 8.52], [8.71, 8.36, 4.22], [2.72, 6.08, 6.73], [9.8, 8.13, 6.96], [7.83, 9.52, 1.74], [5.96, 11.26, 6.23], [6.22, 9.18, 4.12], [5.75, 6.38, 0.08], [4.4, 5.79, 9.13], [7.12, 7.18, 9.3], [0.09, 6.68, 11.39], [10.02, 6.58, 9.18], [11.49, 8.11, 4.18], [1.48, 5.84, 9.21], [8.99, 8.84, 10.66], [7.05, 6.98, 2.54], [2.84, 3.55, 10.17], [10.22, 10.41, 8.71]], "Si": [[10.23, 3.51, 10.21], [3.52, 2.07, 1.84], [10.1, 7.63, 3.56], [11.31, 4.51, 5.51], [10.94, 9.18, 7.71], [3.2, 0.55, 3.66], [7.15, 6.11, 1.06], [1.07, 11.18, 3.41], [1.27, 10.61, 1.13], [7.35, 11.18, 1.45], [1.4, 5.95, 0.83], [8.66, 7.23, 10.1], [11.22, 0.29, 8.95], [9.92, 6.46, 7.43], [5.75, 10.77, 4.56], [7.61, 4.39, 4.83], [10.18, 6.46, 0.79], [2.08, 8.99, 9.04], [3.5, 9.78, 5.63], [5.52, 2.22, 8.45], [10.12, 1.73, 0.19], [9.24, 0.18, 5.05], [5.97, 5.99, 9.93], [3.65, 2.34, 5.08], [8.96, 3.26, 8.24], [5.56, 2.49, 0.83], [1.52, 3.25, 4.65], [5.94, 7.9, 5.28], [4.24, 7.0, 0.69], [2.52, 2.17, 11.22], [6.16, 1.25, 10.44], [0.01, 1.61, 4.02], [1.37, 5.39, 7.55], [0.77, 9.32, 4.9], [6.68, 8.42, 8.19], [5.63, 1.54, 6.22], [8.27, 0.49, 11.0], [3.32, 2.75, 8.67], [3.29, 3.92, 3.28], [2.57, 6.91, 5.2], [4.29, 5.75, 7.36], [7.43, 8.56, 3.09], [7.4, 11.02, 7.15], [0.62, 0.76, 11.1], [2.92, 5.28, 10.04], [9.22, 9.24, 0.79], [9.98, 2.43, 2.43], [8.77, 10.22, 9.62], [5.06, 10.73, 10.46], [0.15, 6.87, 9.68], [8.62, 8.77, 5.89], [6.34, 6.06, 3.87], [8.14, 5.03, 6.98], [0.39, 0.18, 6.72], [10.54, 2.65, 6.64]]}}, "density": {"method": "It's an input.", "g_per_cm3": 2.17}, "pressure": {"method": "The static pressure at that density, in r²SCAN+rVV10 by our DFT code.", "known_error": "It was within 1.5 GPa of VASP's in 19 films. It depends on the quench, and isn't a prediction of a deposited film's stress.", "gpa": 3.0}, "thermal_conductivity": {"method": "Calculated by the harmonic theory of Allen and Feldman, in r²SCAN+rVV10 without spin, by our plane-wave PAW DFT code. That relaxed the cell's atoms again at its volume, to 0.003 eV/Å, and found its force constants by perturbation theory, at 500 eV and the k-point (¼, ¼, ¼). They were interpolated to 4×4×4 wavevectors, with the long-ranged forces of the Born charges. A mode's diffusivity sums its couplings to the others by the heat flux, and we gave that sum's delta function a Gaussian's standard deviation of 1.5 meV, which is four spacings of the lower half of the modes. The modes have Bose–Einstein statistics, and the structure is frozen at every temperature. Anharmonicity, the long free paths of sound waves, any electrons' heat and a film's interfaces are left out.", "known_error": "It failed its check, and can read far too low. For 17 films of silicon nitride, silicon and carbon at room temperature, it gave a median 0.7 of the measured value, and 0.4 to 1.0 for eight in ten. It told them apart no better than one constant does. Hydrogenated silicon came out at a third of the measured value, and a bulk diamond-like carbon at under a tenth. Three carbon films read 0.8 to 1.5 at room temperature, and 0.4 to 0.9 at 100 K.", "at_300_k_w_per_m_k": 0.691, "along_x_y_and_z_at_300_k_w_per_m_k": [0.758, 0.573, 0.744], "by_temperature_w_per_m_k": {"100 K": 0.345, "150 K": 0.479, "200 K": 0.572, "250 K": 0.64, "300 K": 0.691, "400 K": 0.76, "500 K": 0.802, "600 K": 0.829}}, "dielectric_response": {"method": "Perturbation theory in r²SCAN+rVV10 by our DFT code, on a shifted 2×2×2 mesh, with the ions' part from the harmonic modes at Γ. One soft mode can dominate that part in a cell.", "known_error": "These weren't checked against measurements, and defect levels in a quenched cell's gap can inflate them. In 16 cells the electronic constant was a median 7% above that of a method in VASP, and the static one 11%.", "electronic_dielectric_constant": 6.28, "static_dielectric_constant": 9.47, "mean_born_charges_e": {"H": -0.46, "N": -2.73, "Si": 1.87}}, "run_times": ["r²SCAN+rVV10 relaxation, perturbation theory with a field and Allen–Feldman sums in our DFT code (135 atoms): 1,632 s on 16 vCPUs (AMD EPYC)."]}